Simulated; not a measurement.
{"material": "TiAl₃ on β-Ga₂O₃(001)", "family": "contacts to zinc oxide and gallium oxide", "design": {"semiconductor": "beta-Ga2O3", "face": "(001)", "contact": "TiAl3"}, "name": "TiAl₃ on β-Ga₂O₃(001)", "semiconductor": "beta-Ga2O3", "semiconductor_face": "(001)", "contact": "TiAl3", "contact_structure": "D0₂₂", "contact_space_group": "I4/mmm", "spin": "none, so any magnetic order is left out", "terminating_element": null, "segregated_element": null, "method": "Periodic cells of alternating semiconductor and contact, each with two interfaces and its own orientation of the contact, which takes the strain. The learned potential PET-MAD chose each cell's endings and arrangement. The DFT code then relaxed all but the semiconductor's middle in r²SCAN (PAW, 480 eV). A barrier joins r²SCAN's Fermi level to the bulk's HSE06 band edges through the electrostatic potential in that middle. It and the interface energy are means of the cell's two interfaces. The interface energy is against the bulk semiconductor and the strained contact, whose strain energy is the learned potential's, at the chemical potentials given, which are in the middle of any range that is left free, and against the pure element for any added atoms. That with no reservoir has each cell at the potentials that favour it least, of those that the two crystals allow. A relaxation has settled once its forces are under 0.12 eV/Å and the next step promises under 0.03 eV, or once they are under 0.35 eV/Å and two steps have gained under 0.03 eV.", "check_against_measurements": {"summary": "This method failed its comparison with measurements on such contacts. Against published electron barriers of 28 contacts on ZnO and β-Ga₂O₃, it was 0.57 eV off (root mean square), and 0.28 eV too low on average. The difference between two contacts was 0.75 eV off, which is worse than the 0.25 eV of predicting none, as it makes barriers vary with the metal far more than measured ones do. Compounds and interface energies are unchecked. That comparison came before the search was made to favour stoichiometric faces, and a rerun of most of its cases was still worse than predicting none. The calculated gaps of ZnO and β-Ga₂O₃ are only 2.50 and 4.19 eV, against a measured 3.35 (as quoted in Allen's thesis, University of Canterbury, 2008) and 4.88 (as quoted by Mock et al., Physical Review B 96, 245205, 2017), so hole barriers are probably too low. So these values are this method's, and aren't known to be a real contact's.", "properties": {}}, "notes": ["every interface is clean and at 0 K; the search lets the outer 3 to 4 Å of each crystal mix, which for a reactive metal can take up most or all of the contact, as that may be only 11 Å thick", "the search is short and can miss the lowest arrangement, and the barriers have no image lowering or band bending", "the k-mesh is shifted to leave out the zone's centre, so states at a band's very edge aren't sampled; a negative barrier means that the Fermi level lies in the band, and its size is rough", "in choosing the cells, any more or less O than a stoichiometric face has was priced at whichever end of the semiconductor's range of chemical potentials favours it least"], "caution": "Some of these results are doubtful; see the notes after them.", "electron_barrier_eV": -0.03, "hole_barrier_eV": 4.22, "hse06_band_gap_eV": 4.19, "interface_energy_J_per_m2": -2.01, "interface_energy_with_no_reservoir_J_per_m2": 0.38, "values_are": "means over the cells", "cells_without_a_result": 0, "barrier_standard_error_eV": 0.14, "barrier_standard_error_is": "from the difference between a cell's two interfaces", "chemical_potentials_against_the_elements_eV": {"Ga": -2.61, "O": -1.74, "Ti": -0.87, "Al": -0.29}, "cells": [{"contact_face": "(103)", "contact_strains_percent": [3.4, -1.3], "area_angstrom2": 55.9, "formula": "Al33Ga48O82Ti12", "electron_barrier_eV": 0.03, "hole_barrier_eV": 4.16, "interface_energy_J_per_m2": -2.32, "rough_electron_barriers_at_the_semiconductors_upper_and_lower_faces_from_the_field_in_its_middle_eV": [0.14, -0.09], "k_mesh": [4, 4, 1], "largest_force_eV_per_angstrom": 0.067, "relaxation_settled": true, "thickest_mixed_layer_angstrom": 1.4, "contact_atoms": 45, "contact_atoms_over_3.6_angstrom_from_the_semiconductors": 21, "structure_from_the_learned_potential": {"lattice_angstrom": [[4.557, 6.128, 0.0], [-4.557, 6.128, 0.0], [0.106, -4.012, 37.676]], "species": ["Ti", "Ti", "Al", "Al", "Al", "Al", "Al", "O", "Al", "O", "Ti", "Al", "Ti", "O", "O", "O", "O", "O", "O", "Ga", "Ga", "O", "Ga", "O", "O", "Ga", "Ga", "Ga", "O", "O", "O", "O", "O", "O", "Ga", "Ga", "Ga", "O", "O", "O", "Ga", "Ga", "Ga", "O", "O", "O", "O", "O", "O", "Ga", "Ga", "Ga", "O", "O", "O", "Ga", "Ga", "Ga", "O", "O", "O", "O", "O", "O", "Ga", "Ga", "Ga", "O", "O", "O", "Ga", "Ga", "Ga", "O", "O", "O", "O", "O", "O", "Ga", "Ga", "Ga", "O", "O", "O", "Ga", "Ga", "Ga", "O", "O", "O", "O", "O", "O", "Ga", "Ga", "Ga", "O", "O", "O", "Ga", "Ga", "Ga", "O", "O", "O", "O", "O", "O", "Ga", "Ga", "Ga", "O", "O", "O", "Ga", "Ga", "Ga", "O", "O", "O", "O", "O", "O", "Ga", "Ga", "Ga", "O", "O", "Ga", "Ga", "Ga", "O", "O", "O", "O", "O", "O", "O", "Al", "Al", "Ti", "O", "Ti", "O", "Al", "Al", "Al", "Al", "Al", "Al", "Ti", "Ti", "Al", "Al", "Al", "Al", "Al", "Al", "Ti", "Ti", "Al", "Al", "Al", "Al", "Al", "Al", "Ti", "Ti", "Al", "Al", "Al", "Al", "Al", "Al"], "cartesian_positions_angstrom": [[-0.956, 2.479, -15.665], [-3.214, 5.481, -15.468], [1.19, 4.315, -14.917], [-0.982, 7.294, -14.886], [1.061, 8.932, -14.671], [3.468, 6.277, -14.109], [1.222, 1.762, -13.858], [-3.652, 6.075, -13.491], [-1.068, 3.673, -13.46], [-0.586, 1.918, -13.392], [-1.299, 9.712, -13.206], [-3.225, 5.161, -12.061], [1.621, 5.78, -11.964], [-1.726, 4.17, -11.9], [0.041, 10.113, -11.793], [1.793, 3.974, -11.746], [0.17, 6.223, -10.818], [2.925, 6.307, -10.789], [-3.073, 6.217, -10.694], [-1.508, 3.352, -10.197], [-0.012, 9.426, -10.071], [-0.01, 2.325, -10.07], [1.546, 3.276, -10.034], [-1.496, 8.375, -9.961], [1.542, 8.489, -9.932], [-1.483, 6.504, -9.609], [-0.019, 0.445, -9.535], [1.518, 6.634, -9.371], [-1.471, 4.688, -8.911], [-0.052, 10.82, -8.859], [1.536, 4.668, -8.816], [-3.047, 6.734, -8.159], [3.053, 6.77, -8.147], [-0.001, 6.749, -8.147], [-3.046, 4.869, -7.418], [0.01, 4.833, -7.41], [3.036, 4.834, -7.396], [0.014, 2.915, -7.214], [1.512, 9.067, -7.2], [-1.525, 9.041, -7.187], [-3.037, 8.043, -6.807], [-0.003, 8.083, -6.793], [3.04, 8.107, -6.796], [-1.516, 5.18, -6.298], [-0.004, 11.328, -6.283], [1.519, 5.214, -6.278], [3.038, 7.616, -5.058], [-0.0, 7.602, -5.053], [-3.039, 7.6, -5.053], [-1.519, 4.751, -4.484], [0.0, 10.878, -4.484], [1.519, 4.751, -4.484], [-1.519, 9.885, -4.196], [0.0, 3.757, -4.196], [1.519, 9.885, -4.196], [-1.519, 7.976, -3.866], [0.0, 1.848, -3.866], [1.519, 7.976, -3.866], [-1.519, 6.085, -3.178], [0.0, 12.213, -3.178], [1.519, 6.085, -3.178], [3.038, 8.141, -2.462], [0.0, 8.141, -2.462], [-3.038, 8.141, -2.462], [3.038, 6.251, -1.775], [0.0, 6.251, -1.775], [-3.038, 6.251, -1.775], [3.038, 4.341, -1.445], [0.0, 4.341, -1.445], [-3.038, 4.341, -1.445], [-1.519, 3.348, -1.156], [0.0, 9.476, -1.156], [1.519, 3.348, -1.156], [-1.519, 6.604, -0.616], [0.0, 0.476, -0.616], [1.519, 6.604, -0.616], [-1.519, 2.88, 0.616], [0.0, 9.008, 0.616], [1.519, 2.88, 0.616], [-1.519, 6.136, 1.156], [0.0, 0.008, 1.156], [1.519, 6.136, 1.156], [3.038, 5.143, 1.445], [0.0, 5.143, 1.445], [-3.038, 5.143, 1.445], [-1.519, 9.361, 1.775], [0.0, 3.233, 1.775], [1.519, 9.361, 1.775], [-1.519, 7.471, 2.462], [0.0, 1.343, 2.462], [1.519, 7.471, 2.462], [-1.519, 3.399, 3.178], [0.0, 9.527, 3.178], [1.519, 3.399, 3.178], [3.038, 7.636, 3.866], [0.0, 7.636, 3.866], [-3.038, 7.636, 3.866], [3.038, 5.727, 4.196], [0.0, 5.727, 4.196], [-3.038, 5.727, 4.196], [-1.519, 4.734, 4.484], [0.0, 10.861, 4.484], [1.519, 4.734, 4.484], [-1.516, 8.004, 5.055], [-0.001, 1.873, 5.052], [1.518, 8.001, 5.062], [-1.517, 4.262, 6.272], [0.001, 10.39, 6.275], [1.516, 4.262, 6.271], [0.0, 1.396, 6.802], [-1.515, 7.553, 6.811], [1.521, 7.56, 6.825], [-3.029, 6.536, 7.143], [3.031, 6.542, 7.171], [0.003, 6.57, 7.214], [3.033, 4.616, 7.388], [-3.032, 4.619, 7.39], [-0.001, 4.628, 7.39], [-0.006, 2.726, 8.146], [-1.517, 8.877, 8.166], [1.522, 8.891, 8.183], [1.47, 4.782, 8.83], [-1.448, 4.797, 8.834], [-0.012, 10.937, 8.834], [1.505, 2.906, 9.487], [-1.508, 2.947, 9.56], [0.028, 9.135, 9.625], [-3.02, 7.137, 9.814], [2.993, 7.167, 9.884], [-1.49, 6.21, 10.002], [1.501, 6.164, 10.03], [-0.019, 0.048, 10.033], [0.019, 7.252, 10.045], [-1.543, 9.548, 10.745], [1.563, 9.602, 10.773], [0.019, 2.93, 10.848], [-1.42, 5.529, 11.725], [1.44, 5.428, 11.733], [4.539, 6.104, 11.899], [0.052, 1.789, 12.274], [-2.512, 4.254, 12.323], [2.253, 3.76, 12.431], [-2.743, 8.03, 12.673], [0.046, 6.009, 12.879], [0.54, 7.798, 13.212], [-0.18, 11.44, 13.591], [2.271, 8.191, 13.765], [-2.536, 7.14, 14.274], [-0.1, 3.784, 14.355], [-0.264, 8.928, 14.537], [2.044, 5.546, 14.863], [-2.618, 4.447, 15.188], [-0.4, 1.265, 15.403], [-0.428, 6.178, 15.848], [1.932, 3.072, 15.961], [1.841, 8.022, 16.454], [-0.369, 11.05, 16.51], [-0.482, 3.662, 17.048], [-2.781, 6.694, 17.064], [-0.501, 8.501, 17.531], [1.752, 5.463, 17.582], [-2.811, 4.193, 18.166], [-0.566, 1.146, 18.197], [-0.622, 6.022, 18.742], [1.704, 2.93, 18.746], [1.617, 7.837, 19.302], [-0.636, 10.843, 19.272], [-2.98, 6.55, 19.918], [-0.666, 3.507, 19.903], [-0.698, 8.353, 20.474], [1.566, 5.326, 20.371], [1.53, 10.133, 21.034], [3.786, 7.114, 21.015], [-0.878, 5.909, 21.624], [1.511, 2.75, 21.529]]}, "structure_relaxed_in_r2scan": {"lattice_angstrom": [[4.557, 6.128, 0.0], [-4.557, 6.128, 0.0], [-0.012, -4.107, 37.51]], "species": ["Ti", "Ti", "Al", "Al", "Al", "Al", "Al", "O", "Al", "O", "Ti", "Al", "Ti", "O", "O", "O", "O", "O", "O", "Ga", "Ga", "O", "Ga", "O", "O", "Ga", "Ga", "Ga", "O", "O", "O", "O", "O", "O", "Ga", "Ga", "Ga", "O", "O", "O", "Ga", "Ga", "Ga", "O", "O", "O", "O", "O", "O", "Ga", "Ga", "Ga", "O", "O", "O", "Ga", "Ga", "Ga", "O", "O", "O", "O", "O", "O", "Ga", "Ga", "Ga", "O", "O", "O", "Ga", "Ga", "Ga", "O", "O", "O", "O", "O", "O", "Ga", "Ga", "Ga", "O", "O", "O", "Ga", "Ga", "Ga", "O", "O", "O", "O", "O", "O", "Ga", "Ga", "Ga", "O", "O", "O", "Ga", "Ga", "Ga", "O", "O", "O", "O", "O", "O", "Ga", "Ga", "Ga", "O", "O", "O", "Ga", "Ga", "Ga", "O", "O", "O", "O", "O", "O", "Ga", "Ga", "Ga", "O", "O", "Ga", "Ga", "Ga", "O", "O", "O", "O", "O", "O", "O", "Al", "Al", "Ti", "O", "Ti", "O", "Al", "Al", "Al", "Al", "Al", "Al", "Ti", "Ti", "Al", "Al", "Al", "Al", "Al", "Al", "Ti", "Ti", "Al", "Al", "Al", "Al", "Al", "Al", "Ti", "Ti", "Al", "Al", "Al", "Al", "Al", "Al"], "cartesian_positions_angstrom": [[-0.87, 2.535, -15.6], [-3.096, 5.458, -15.263], [1.287, 4.414, -14.843], [-0.892, 7.136, -14.608], [1.045, 8.917, -14.571], [3.457, 6.429, -13.954], [1.215, 1.846, -13.779], [-3.82, 6.204, -13.378], [-1.029, 4.049, -13.56], [-0.615, 2.142, -13.513], [-1.343, 9.722, -13.089], [-3.207, 5.174, -12.08], [1.554, 5.733, -12.079], [-1.687, 4.212, -11.883], [0.065, 10.138, -11.742], [1.787, 3.92, -11.687], [0.149, 6.224, -10.739], [2.894, 6.288, -10.743], [-3.069, 6.204, -10.673], [-1.498, 3.362, -10.223], [0.0, 9.424, -10.054], [-0.015, 2.326, -10.004], [1.55, 3.259, -9.997], [-1.482, 8.379, -9.882], [1.558, 8.512, -9.869], [-1.458, 6.487, -9.651], [-0.07, 0.422, -9.601], [1.521, 6.622, -9.414], [-1.481, 4.676, -8.874], [-0.049, 10.813, -8.82], [1.531, 4.64, -8.762], [-3.058, 6.731, -8.136], [3.039, 6.754, -8.111], [0.023, 6.738, -8.103], [-3.045, 4.884, -7.441], [0.008, 4.844, -7.415], [3.035, 4.847, -7.395], [0.01, 2.928, -7.132], [1.51, 9.086, -7.12], [-1.525, 9.052, -7.104], [-3.039, 8.036, -6.814], [-0.001, 8.078, -6.796], [3.035, 8.1, -6.806], [-1.518, 5.194, -6.274], [-0.002, 11.337, -6.258], [1.519, 5.221, -6.248], [3.037, 7.632, -5.033], [0.001, 7.619, -5.024], [-3.039, 7.616, -5.027], [-1.519, 4.751, -4.484], [0.0, 10.878, -4.484], [1.519, 4.751, -4.484], [-1.519, 9.885, -4.196], [0.0, 3.757, -4.196], [1.519, 9.885, -4.196], [-1.519, 7.976, -3.866], [0.0, 1.848, -3.866], [1.519, 7.976, -3.866], [-1.519, 6.085, -3.178], [0.0, 12.213, -3.178], [1.519, 6.085, -3.178], [3.038, 8.141, -2.462], [0.0, 8.141, -2.462], [-3.038, 8.141, -2.462], [3.038, 6.251, -1.775], [0.0, 6.251, -1.775], [-3.038, 6.251, -1.775], [3.038, 4.341, -1.445], [0.0, 4.341, -1.445], [-3.038, 4.341, -1.445], [-1.519, 3.348, -1.156], [0.0, 9.476, -1.156], [1.519, 3.348, -1.156], [-1.519, 6.604, -0.616], [0.0, 0.476, -0.616], [1.519, 6.604, -0.616], [-1.519, 2.88, 0.616], [0.0, 9.008, 0.616], [1.519, 2.88, 0.616], [-1.519, 6.136, 1.156], [0.0, 0.008, 1.156], [1.519, 6.136, 1.156], [3.038, 5.143, 1.445], [0.0, 5.143, 1.445], [-3.038, 5.143, 1.445], [-1.519, 9.361, 1.775], [0.0, 3.233, 1.775], [1.519, 9.361, 1.775], [-1.519, 7.471, 2.462], [0.0, 1.343, 2.462], [1.519, 7.471, 2.462], [-1.519, 3.399, 3.178], [0.0, 9.527, 3.178], [1.519, 3.399, 3.178], [3.038, 7.636, 3.866], [0.0, 7.636, 3.866], [-3.038, 7.636, 3.866], [3.038, 5.727, 4.196], [0.0, 5.727, 4.196], [-3.038, 5.727, 4.196], [-1.519, 4.734, 4.484], [0.0, 10.861, 4.484], [1.519, 4.734, 4.484], [-1.519, 7.991, 5.026], [-0.001, 1.861, 5.024], [1.518, 7.985, 5.039], [-1.52, 4.259, 6.249], [-0.001, 10.386, 6.256], [1.511, 4.262, 6.248], [-0.003, 1.396, 6.8], [-1.524, 7.553, 6.811], [1.517, 7.559, 6.834], [-3.036, 6.521, 7.062], [3.03, 6.526, 7.091], [-0.004, 6.559, 7.13], [3.029, 4.604, 7.401], [-3.035, 4.61, 7.408], [-0.005, 4.619, 7.399], [-0.01, 2.732, 8.107], [-1.538, 8.886, 8.118], [1.525, 8.896, 8.155], [1.453, 4.796, 8.799], [-1.465, 4.802, 8.807], [-0.006, 10.936, 8.816], [1.52, 2.913, 9.51], [-1.522, 2.932, 9.549], [0.001, 9.154, 9.709], [-3.024, 7.126, 9.729], [2.967, 7.144, 9.793], [-1.498, 6.212, 10.015], [1.484, 6.15, 10.059], [-0.03, 0.069, 10.018], [0.01, 7.252, 9.958], [-1.582, 9.568, 10.7], [1.579, 9.588, 10.771], [-0.006, 2.882, 10.79], [-1.417, 5.511, 11.697], [1.408, 5.433, 11.739], [4.527, 6.153, 11.862], [0.108, 1.828, 12.29], [-2.472, 4.243, 12.329], [2.195, 3.803, 12.511], [-2.684, 8.02, 12.594], [0.021, 5.996, 12.959], [0.635, 7.806, 13.121], [-0.16, 11.46, 13.54], [2.304, 8.13, 13.769], [-2.489, 7.14, 14.19], [-0.071, 3.754, 14.327], [-0.211, 8.874, 14.441], [2.077, 5.548, 14.877], [-2.571, 4.433, 15.108], [-0.371, 1.244, 15.376], [-0.391, 6.16, 15.85], [1.963, 3.053, 15.934], [1.868, 7.987, 16.456], [-0.332, 11.031, 16.48], [-0.448, 3.634, 17.042], [-2.738, 6.686, 17.016], [-0.492, 8.48, 17.508], [1.791, 5.419, 17.595], [-2.792, 4.156, 18.149], [-0.55, 1.118, 18.171], [-0.606, 5.984, 18.706], [1.712, 2.895, 18.739], [1.617, 7.801, 19.27], [-0.609, 10.794, 19.233], [-2.976, 6.509, 19.882], [-0.669, 3.464, 19.916], [-0.687, 8.306, 20.492], [1.522, 5.293, 20.338], [1.534, 10.073, 21.041], [3.757, 7.048, 20.956], [-0.924, 5.853, 21.578], [1.498, 2.701, 21.49]]}}, {"contact_face": "(101)", "contact_strains_percent": [4.9, -1.0], "area_angstrom2": 74.5, "formula": "Al46Ga64O108Ti12", "electron_barrier_eV": -0.24, "hole_barrier_eV": 4.42, "interface_energy_J_per_m2": -2.12, "k_mesh": [4, 4, 1], "largest_force_eV_per_angstrom": 0.069, "relaxation_settled": true, "thickest_mixed_layer_angstrom": 1.5, "contact_atoms": 58, "contact_atoms_over_3.6_angstrom_from_the_semiconductors": 28, "structure_from_the_learned_potential": {"lattice_angstrom": [[4.557, 6.128, 0.0], [-7.596, 6.128, 0.0], [-5.369, -0.489, 37.241]], "species": ["Ti", "Ti", "Ti", "Ti", "Al", "Al", "Al", "Al", "Al", "O", "Al", "O", "Al", "Al", "Al", "Al", "O", "O", "O", "Al", "O", "O", "O", "O", "O", "Ga", "Ga", "O", "Ga", "O", "Ga", "O", "O", "Ga", "Ga", "Ga", "Ga", "O", "O", "O", "O", "O", "O", "O", "O", "Ga", "Ga", "Ga", "Ga", "O", "O", "O", "O", "Ga", "Ga", "Ga", "Ga", "O", "O", "O", "O", "O", "O", "O", "O", "Ga", "Ga", "Ga", "Ga", "O", "O", "O", "O", "Ga", "Ga", "Ga", "Ga", "O", "O", "O", "O", "O", "O", "O", "O", "Ga", "Ga", "Ga", "Ga", "O", "O", "O", "O", "Ga", "Ga", "Ga", "Ga", "O", "O", "O", "O", "O", "O", "O", "O", "Ga", "Ga", "Ga", "Ga", "O", "O", "O", "O", "Ga", "Ga", "Ga", "Ga", "O", "O", "O", "O", "O", "O", "O", "O", "Ga", "Ga", "Ga", "Ga", "O", "O", "O", "O", "Ga", "Ga", "Ga", "Ga", "O", "O", "O", "O", "O", "O", "O", "O", "Ga", "Ga", "Ga", "Ga", "O", "O", "O", "O", "Ga", "Ga", "Ga", "Ga", "O", "O", "O", "O", "O", "O", "O", "O", "Ga", "Ga", "Ga", "Ga", "O", "O", "O", "Ga", "Ga", "O", "Ga", "Ga", "O", "O", "O", "O", "O", "O", "Al", "O", "Al", "O", "Al", "Al", "O", "O", "Al", "Al", "Al", "Al", "Al", "Al", "Al", "Ti", "Ti", "Ti", "Ti", "Al", "Al", "Al", "Al", "Al", "Al", "Al", "Al", "Al", "Al", "Al", "Al", "Ti", "Ti", "Ti", "Ti", "Al", "Al", "Al", "Al", "Al", "Al", "Al", "Al", "Al", "Al", "Al", "Al"], "cartesian_positions_angstrom": [[1.207, 3.797, -15.123], [-1.483, 8.202, -14.936], [-3.796, 5.206, -14.948], [3.375, 6.656, -14.918], [-1.138, 5.454, -14.34], [1.184, 8.461, -14.272], [-6.08, 7.234, -14.168], [-3.803, 10.054, -14.101], [-3.486, 7.383, -13.394], [0.052, 1.305, -12.934], [-1.163, 9.908, -12.974], [1.441, 7.216, -12.897], [-0.178, 3.215, -12.86], [1.948, 5.471, -12.555], [-0.353, 7.154, -12.498], [-3.038, 4.863, -12.224], [1.144, 3.986, -11.837], [-2.706, 10.411, -11.962], [-1.626, 3.735, -11.862], [-2.988, 12.198, -11.775], [-4.484, 3.928, -11.66], [2.948, 5.975, -11.043], [-0.114, 6.437, -10.853], [-3.052, 6.084, -10.838], [-6.256, 6.336, -10.6], [-3.054, 9.585, -10.245], [1.494, 3.304, -10.154], [-4.533, 8.483, -10.154], [-1.559, 3.288, -10.061], [-1.62, 8.468, -10.007], [-0.04, 9.38, -9.945], [-0.04, 2.29, -9.922], [1.505, 8.393, -9.853], [-4.555, 6.536, -9.672], [1.455, 6.517, -9.614], [-1.59, 6.547, -9.597], [0.097, 0.532, -9.155], [1.491, 4.693, -8.922], [-1.53, 4.685, -8.87], [-3.077, 10.831, -8.853], [-4.596, 4.7, -8.821], [-3.063, 6.745, -8.22], [-0.024, 6.734, -8.184], [3.015, 6.748, -8.17], [-5.999, 6.768, -8.033], [-0.02, 4.862, -7.434], [3.035, 4.832, -7.424], [-3.048, 4.873, -7.412], [-1.491, 10.955, -7.363], [-4.552, 9.058, -7.23], [-0.01, 2.921, -7.206], [-1.508, 9.035, -7.207], [-3.06, 2.939, -7.179], [-3.039, 8.059, -6.848], [-0.001, 8.036, -6.811], [-1.545, 1.971, -6.794], [-6.062, 8.136, -6.748], [-3.039, 11.324, -6.29], [-4.541, 5.215, -6.263], [1.513, 5.17, -6.306], [-1.525, 5.208, -6.29], [0.002, 7.593, -5.056], [-1.52, 1.472, -5.059], [-3.042, 7.627, -5.08], [-6.079, 7.615, -5.031], [-3.038, 10.878, -4.484], [-4.557, 4.751, -4.484], [1.519, 4.751, -4.484], [-1.519, 4.751, -4.484], [0.0, 3.757, -4.196], [-4.557, 9.885, -4.196], [-3.038, 3.757, -4.196], [-1.519, 9.885, -4.196], [0.0, 1.848, -3.866], [-4.557, 7.976, -3.866], [1.519, 7.976, -3.866], [-1.519, 7.976, -3.866], [-3.038, 12.213, -3.178], [-4.557, 6.085, -3.178], [1.519, 6.085, -3.178], [-1.519, 6.085, -3.178], [0.0, 8.141, -2.462], [-1.519, 2.013, -2.462], [-3.038, 8.141, -2.462], [-6.076, 8.141, -2.462], [0.0, 6.251, -1.775], [3.038, 6.251, -1.775], [-3.038, 6.251, -1.775], [-6.076, 6.251, -1.775], [0.0, 4.341, -1.445], [3.038, 4.341, -1.445], [-3.038, 4.341, -1.445], [-1.519, 10.469, -1.445], [0.0, 9.476, -1.156], [-1.519, 3.348, -1.156], [-3.038, 9.476, -1.156], [1.519, 3.348, -1.156], [0.0, 0.476, -0.616], [-4.557, 6.604, -0.616], [1.519, 6.604, -0.616], [-1.519, 6.604, -0.616], [0.0, 9.008, 0.616], [-1.519, 2.88, 0.616], [-3.038, 9.008, 0.616], [1.519, 2.88, 0.616], [0.0, 0.008, 1.156], [-4.557, 6.136, 1.156], [1.519, 6.136, 1.156], [-1.519, 6.136, 1.156], [0.0, 5.143, 1.445], [3.038, 5.143, 1.445], [-3.038, 5.143, 1.445], [-6.076, 5.143, 1.445], [0.0, 3.233, 1.775], [-4.557, 9.361, 1.775], [-3.038, 3.233, 1.775], [-1.519, 9.361, 1.775], [0.0, 1.343, 2.462], [-4.557, 7.471, 2.462], [1.519, 7.471, 2.462], [-1.519, 7.471, 2.462], [0.0, 9.527, 3.178], [-1.519, 3.399, 3.178], [-3.038, 9.527, 3.178], [1.519, 3.399, 3.178], [0.0, 7.636, 3.866], [-1.519, 1.509, 3.866], [-3.038, 7.636, 3.866], [-6.076, 7.636, 3.866], [0.0, 5.727, 4.196], [3.038, 5.727, 4.196], [-3.038, 5.727, 4.196], [-6.076, 5.727, 4.196], [-4.557, 4.734, 4.484], [-1.519, 4.734, 4.484], [-3.038, 10.861, 4.484], [1.519, 4.734, 4.484], [-0.002, 1.884, 5.075], [-4.556, 8.011, 5.037], [1.518, 7.999, 5.054], [-1.518, 7.997, 5.051], [-4.566, 4.282, 6.277], [-1.506, 4.304, 6.303], [-3.038, 10.405, 6.276], [1.514, 4.301, 6.298], [-1.52, 7.463, 6.77], [1.536, 7.497, 6.788], [-4.569, 7.55, 6.778], [-0.003, 1.489, 6.852], [0.008, 6.534, 7.204], [-3.062, 6.551, 7.192], [3.064, 6.572, 7.22], [-6.087, 6.605, 7.21], [-1.531, 10.82, 7.374], [-3.038, 4.626, 7.402], [3.039, 4.651, 7.408], [0.008, 4.609, 7.464], [-4.566, 8.878, 8.1], [-3.018, 2.719, 8.112], [-1.53, 8.812, 8.127], [0.002, 2.773, 8.25], [-4.621, 4.767, 8.801], [-2.99, 10.951, 8.814], [1.556, 4.826, 8.908], [-1.6, 4.79, 8.933], [0.024, 8.937, 9.293], [-3.068, 8.965, 9.313], [1.523, 3.017, 9.706], [-1.568, 2.993, 9.713], [-0.021, 7.122, 9.922], [-3.066, 7.13, 9.967], [3.045, 7.221, 10.063], [0.0, 0.062, 10.065], [-4.568, 6.112, 10.049], [-6.055, 7.223, 10.081], [1.538, 6.188, 10.176], [-1.545, 6.155, 10.193], [-4.38, 9.422, 10.665], [-3.317, 3.206, 10.746], [-0.046, 3.415, 10.87], [-1.614, 9.311, 10.89], [-2.856, 11.583, 11.785], [-4.68, 5.361, 11.773], [-3.109, 9.816, 11.81], [1.492, 5.461, 11.874], [-0.095, 9.669, 11.879], [-1.413, 5.635, 11.967], [-0.012, 4.492, 12.339], [-5.945, 6.252, 12.707], [-0.453, 8.81, 13.353], [-3.365, 9.139, 13.377], [2.138, 5.687, 13.555], [-2.278, 6.108, 13.522], [0.148, 2.071, 13.72], [-4.82, 8.478, 14.255], [0.253, 7.484, 14.372], [-2.161, 3.751, 14.581], [-2.661, 11.785, 14.832], [-2.081, 8.886, 15.039], [0.484, 4.269, 15.238], [-4.436, 5.777, 15.263], [2.808, 7.364, 15.44], [-1.616, 6.077, 16.094], [3.127, 4.447, 16.161], [0.625, 9.123, 16.345], [1.015, 1.576, 16.271], [1.048, 6.281, 17.071], [-1.55, 10.791, 17.076], [-1.199, 3.259, 17.12], [-3.828, 7.858, 16.924], [-1.178, 8.045, 17.9], [3.797, 6.508, 17.904], [-3.391, 5.092, 17.876], [1.493, 3.538, 17.961], [-3.377, 9.818, 18.773], [1.564, 8.303, 18.83], [-5.605, 6.812, 18.715], [-0.69, 5.305, 18.797], [-2.923, 7.058, 19.644], [2.0, 5.498, 19.722], [-0.65, 10.082, 19.619], [-0.237, 2.455, 19.679], [-0.235, 7.293, 20.56], [-2.86, 11.884, 20.472], [-2.407, 4.244, 20.461], [-5.156, 8.835, 20.511], [-2.362, 9.013, 21.412], [2.572, 7.579, 21.334], [-4.678, 5.994, 21.27], [0.261, 4.491, 21.549]]}, "structure_relaxed_in_r2scan": {"lattice_angstrom": [[4.557, 6.128, 0.0], [-7.596, 6.128, 0.0], [-5.346, -0.485, 37.262]], "species": ["Ti", "Ti", "Ti", "Ti", "Al", "Al", "Al", "Al", "Al", "O", "Al", "O", "Al", "Al", "Al", "Al", "O", "O", "O", "Al", "O", "O", "O", "O", "O", "Ga", "Ga", "O", "Ga", "O", "Ga", "O", "O", "Ga", "Ga", "Ga", "Ga", "O", "O", "O", "O", "O", "O", "O", "O", "Ga", "Ga", "Ga", "Ga", "O", "O", "O", "O", "Ga", "Ga", "Ga", "Ga", "O", "O", "O", "O", "O", "O", "O", "O", "Ga", "Ga", "Ga", "Ga", "O", "O", "O", "O", "Ga", "Ga", "Ga", "Ga", "O", "O", "O", "O", "O", "O", "O", "O", "Ga", "Ga", "Ga", "Ga", "O", "O", "O", "O", "Ga", "Ga", "Ga", "Ga", "O", "O", "O", "O", "O", "O", "O", "O", "Ga", "Ga", "Ga", "Ga", "O", "O", "O", "O", "Ga", "Ga", "Ga", "Ga", "O", "O", "O", "O", "O", "O", "O", "O", "Ga", "Ga", "Ga", "Ga", "O", "O", "O", "O", "Ga", "Ga", "Ga", "Ga", "O", "O", "O", "O", "O", "O", "O", "O", "Ga", "Ga", "Ga", "Ga", "O", "O", "O", "O", "Ga", "Ga", "Ga", "Ga", "O", "O", "O", "O", "O", "O", "O", "O", "Ga", "Ga", "Ga", "Ga", "O", "O", "O", "Ga", "Ga", "O", "Ga", "Ga", "O", "O", "O", "O", "O", "O", "Al", "O", "Al", "O", "Al", "Al", "O", "O", "Al", "Al", "Al", "Al", "Al", "Al", "Al", "Ti", "Ti", "Ti", "Ti", "Al", "Al", "Al", "Al", "Al", "Al", "Al", "Al", "Al", "Al", "Al", "Al", "Ti", "Ti", "Ti", "Ti", "Al", "Al", "Al", "Al", "Al", "Al", "Al", "Al", "Al", "Al", "Al", "Al"], "cartesian_positions_angstrom": [[1.145, 3.797, -15.17], [-1.519, 8.218, -14.924], [-3.821, 5.23, -14.938], [3.346, 6.692, -14.831], [-1.103, 5.434, -14.384], [1.147, 8.51, -14.268], [-6.132, 7.299, -14.181], [-3.857, 10.084, -14.191], [-3.556, 7.406, -13.449], [0.032, 1.331, -12.901], [-1.144, 9.937, -12.978], [1.492, 7.211, -12.93], [-0.159, 3.239, -12.875], [1.953, 5.442, -12.598], [-0.327, 7.117, -12.563], [-3.041, 4.885, -12.262], [1.14, 4.005, -11.795], [-2.628, 10.391, -11.877], [-1.617, 3.75, -11.853], [-3.005, 12.159, -11.825], [-4.467, 3.939, -11.642], [2.94, 5.962, -11.02], [-0.094, 6.477, -10.861], [-3.034, 6.054, -10.799], [-6.281, 6.364, -10.605], [-3.033, 9.565, -10.229], [1.506, 3.302, -10.147], [-4.522, 8.475, -10.098], [-1.55, 3.299, -10.077], [-1.606, 8.461, -9.915], [-0.024, 9.368, -9.962], [-0.034, 2.317, -9.853], [1.527, 8.397, -9.799], [-4.56, 6.519, -9.714], [1.481, 6.507, -9.674], [-1.575, 6.546, -9.604], [0.092, 0.533, -9.176], [1.504, 4.698, -8.893], [-1.52, 4.684, -8.848], [-3.065, 10.819, -8.82], [-4.6, 4.692, -8.809], [-3.063, 6.739, -8.197], [-0.018, 6.727, -8.17], [3.034, 6.743, -8.14], [-6.023, 6.761, -8.015], [-0.014, 4.875, -7.441], [3.034, 4.841, -7.429], [-3.05, 4.884, -7.424], [-1.496, 10.961, -7.375], [-4.552, 9.066, -7.172], [-0.008, 2.945, -7.132], [-1.508, 9.045, -7.136], [-3.058, 2.953, -7.118], [-3.038, 8.054, -6.851], [0.003, 8.034, -6.819], [-1.541, 1.971, -6.801], [-6.067, 8.127, -6.752], [-3.041, 11.326, -6.268], [-4.545, 5.217, -6.25], [1.516, 5.187, -6.284], [-1.526, 5.215, -6.272], [0.003, 7.61, -5.036], [-1.519, 1.49, -5.038], [-3.043, 7.636, -5.056], [-6.077, 7.625, -5.011], [-3.038, 10.878, -4.484], [-4.557, 4.751, -4.484], [1.519, 4.751, -4.484], [-1.519, 4.751, -4.484], [0.0, 3.757, -4.196], [-4.557, 9.885, -4.196], [-3.038, 3.757, -4.196], [-1.519, 9.885, -4.196], [0.0, 1.848, -3.866], [-4.557, 7.976, -3.866], [1.519, 7.976, -3.866], [-1.519, 7.976, -3.866], [-3.038, 12.213, -3.178], [-4.557, 6.085, -3.178], [1.519, 6.085, -3.178], [-1.519, 6.085, -3.178], [0.0, 8.141, -2.462], [-1.519, 2.013, -2.462], [-3.038, 8.141, -2.462], [-6.076, 8.141, -2.462], [0.0, 6.251, -1.775], [3.038, 6.251, -1.775], [-3.038, 6.251, -1.775], [-6.076, 6.251, -1.775], [0.0, 4.341, -1.445], [3.038, 4.341, -1.445], [-3.038, 4.341, -1.445], [-1.519, 10.469, -1.445], [0.0, 9.476, -1.156], [-1.519, 3.348, -1.156], [-3.038, 9.476, -1.156], [1.519, 3.348, -1.156], [0.0, 0.476, -0.616], [-4.557, 6.604, -0.616], [1.519, 6.604, -0.616], [-1.519, 6.604, -0.616], [0.0, 9.008, 0.616], [-1.519, 2.88, 0.616], [-3.038, 9.008, 0.616], [1.519, 2.88, 0.616], [0.0, 0.008, 1.156], [-4.557, 6.136, 1.156], [1.519, 6.136, 1.156], [-1.519, 6.136, 1.156], [0.0, 5.143, 1.445], [3.038, 5.143, 1.445], [-3.038, 5.143, 1.445], [-6.076, 5.143, 1.445], [0.0, 3.233, 1.775], [-4.557, 9.361, 1.775], [-3.038, 3.233, 1.775], [-1.519, 9.361, 1.775], [0.0, 1.343, 2.462], [-4.557, 7.471, 2.462], [1.519, 7.471, 2.462], [-1.519, 7.471, 2.462], [0.0, 9.527, 3.178], [-1.519, 3.399, 3.178], [-3.038, 9.527, 3.178], [1.519, 3.399, 3.178], [0.0, 7.636, 3.866], [-1.519, 1.509, 3.866], [-3.038, 7.636, 3.866], [-6.076, 7.636, 3.866], [0.0, 5.727, 4.196], [3.038, 5.727, 4.196], [-3.038, 5.727, 4.196], [-6.076, 5.727, 4.196], [-4.557, 4.734, 4.484], [-1.519, 4.734, 4.484], [-3.038, 10.861, 4.484], [1.519, 4.734, 4.484], [-0.003, 1.87, 5.051], [-4.555, 7.998, 5.016], [1.516, 7.985, 5.035], [-1.52, 7.983, 5.031], [-4.572, 4.278, 6.26], [-1.514, 4.292, 6.287], [-3.038, 10.406, 6.258], [1.516, 4.298, 6.28], [-1.522, 7.463, 6.773], [1.523, 7.509, 6.799], [-4.569, 7.544, 6.776], [-0.008, 1.49, 6.855], [0.003, 6.514, 7.14], [-3.062, 6.534, 7.133], [3.055, 6.569, 7.163], [-6.091, 6.593, 7.135], [-1.535, 10.815, 7.382], [-3.044, 4.611, 7.419], [3.037, 4.649, 7.418], [0.006, 4.598, 7.472], [-4.55, 8.879, 8.068], [-3.058, 2.724, 8.106], [-1.539, 8.817, 8.104], [0.006, 2.78, 8.222], [-4.624, 4.774, 8.782], [-3.0, 10.961, 8.791], [1.564, 4.824, 8.886], [-1.608, 4.784, 8.915], [-0.011, 8.948, 9.334], [-3.072, 8.948, 9.304], [1.516, 3.02, 9.729], [-1.58, 3.004, 9.756], [-0.025, 7.103, 9.855], [-3.07, 7.11, 9.92], [3.049, 7.229, 10.014], [0.003, 0.061, 10.088], [-4.586, 6.108, 10.07], [-6.063, 7.226, 9.99], [1.539, 6.198, 10.172], [-1.546, 6.151, 10.203], [-4.367, 9.402, 10.645], [-3.314, 3.186, 10.75], [-0.039, 3.46, 10.838], [-1.581, 9.285, 10.866], [-2.847, 11.546, 11.76], [-4.716, 5.328, 11.75], [-3.089, 9.783, 11.804], [1.514, 5.474, 11.853], [-0.06, 9.634, 11.949], [-1.401, 5.626, 11.955], [0.021, 4.504, 12.368], [-5.953, 6.215, 12.763], [-0.486, 8.608, 13.3], [-3.364, 9.097, 13.353], [2.197, 5.713, 13.538], [-2.299, 6.025, 13.521], [0.156, 2.06, 13.693], [-4.787, 8.47, 14.279], [0.278, 7.408, 14.425], [-2.186, 3.688, 14.552], [-2.618, 11.764, 14.904], [-2.039, 8.931, 15.022], [0.481, 4.309, 15.195], [-4.416, 5.748, 15.271], [2.856, 7.339, 15.463], [-1.603, 6.076, 16.084], [3.152, 4.432, 16.181], [0.642, 9.117, 16.36], [1.049, 1.606, 16.244], [1.073, 6.279, 17.071], [-1.515, 10.755, 17.106], [-1.181, 3.267, 17.104], [-3.799, 7.87, 16.909], [-1.16, 8.043, 17.914], [3.828, 6.501, 17.892], [-3.38, 5.1, 17.886], [1.504, 3.535, 17.971], [-3.384, 9.827, 18.814], [1.566, 8.328, 18.842], [-5.589, 6.836, 18.715], [-0.687, 5.314, 18.786], [-2.941, 7.088, 19.623], [2.0, 5.503, 19.717], [-0.651, 10.118, 19.626], [-0.244, 2.483, 19.688], [-0.26, 7.301, 20.572], [-2.871, 11.93, 20.475], [-2.422, 4.301, 20.493], [-5.175, 8.853, 20.535], [-2.378, 9.022, 21.403], [2.531, 7.594, 21.322], [-4.671, 6.028, 21.292], [0.274, 4.544, 21.588]]}}, {"contact_face": "(101)", "contact_strains_percent": [4.9, -1.0], "area_angstrom2": 74.5, "formula": "Al47Ga64O105Ti12", "electron_barrier_eV": -0.12, "hole_barrier_eV": 4.31, "interface_energy_J_per_m2": -1.52, "rough_electron_barriers_at_the_semiconductors_upper_and_lower_faces_from_the_field_in_its_middle_eV": [-0.01, -0.23], "k_mesh": [4, 4, 1], "largest_force_eV_per_angstrom": 0.117, "relaxation_settled": true, "thickest_mixed_layer_angstrom": 1.8, "contact_atoms": 59, "contact_atoms_over_3.6_angstrom_from_the_semiconductors": 29, "structure_from_the_learned_potential": {"lattice_angstrom": [[4.557, 6.128, 0.0], [-7.596, 6.128, 0.0], [-1.458, -1.277, 37.074]], "species": ["Ti", "Ti", "Ti", "Ti", "Al", "Al", "Al", "Al", "Al", "Al", "Al", "Al", "Al", "Al", "Al", "O", "O", "O", "O", "O", "O", "O", "O", "Al", "O", "Ga", "O", "O", "Ga", "Ga", "O", "Ga", "Ga", "Ga", "Ga", "O", "O", "O", "O", "O", "O", "O", "O", "Ga", "Ga", "Ga", "Ga", "O", "O", "O", "O", "Ga", "Ga", "Ga", "Ga", "O", "O", "O", "O", "O", "O", "O", "O", "Ga", "Ga", "Ga", "Ga", "O", "O", "O", "O", "Ga", "Ga", "Ga", "Ga", "O", "O", "O", "O", "O", "O", "O", "O", "Ga", "Ga", "Ga", "Ga", "O", "O", "O", "O", "Ga", "Ga", "Ga", "Ga", "O", "O", "O", "O", "O", "O", "O", "O", "Ga", "Ga", "Ga", "Ga", "O", "O", "O", "O", "Ga", "Ga", "Ga", "Ga", "O", "O", "O", "O", "O", "O", "O", "O", "Ga", "Ga", "Ga", "Ga", "O", "O", "O", "O", "Ga", "Ga", "Ga", "Ga", "O", "O", "O", "O", "O", "O", "O", "O", "Ga", "Ga", "Ga", "Ga", "O", "O", "O", "O", "Ga", "Ga", "Ga", "Ga", "O", "O", "O", "O", "O", "O", "O", "O", "Ga", "Ga", "Ga", "Ga", "O", "O", "Ga", "Ga", "O", "Ga", "Ga", "O", "O", "O", "O", "O", "O", "O", "O", "O", "Al", "Al", "Al", "Al", "Al", "Al", "Al", "Ga", "O", "Al", "Al", "Al", "Al", "Ti", "Ti", "Ti", "Ti", "Al", "Al", "Al", "Al", "Al", "Al", "Al", "Al", "Al", "Al", "Al", "Al", "Ti", "Ti", "Ti", "Ti", "Al", "Al", "Al", "Al", "Al", "Al", "Al", "Al", "Al", "Al", "Al", "Al"], "cartesian_positions_angstrom": [[2.144, 5.404, -14.866], [-0.129, 2.26, -14.802], [-2.736, 6.823, -14.8], [-0.466, 9.938, -14.756], [-0.527, 5.08, -14.206], [-5.437, 6.724, -14.041], [1.731, 8.098, -14.051], [-3.044, 9.576, -13.725], [1.938, 3.262, -13.368], [-0.724, 7.563, -13.262], [3.606, 6.456, -12.88], [-0.408, 2.987, -12.324], [-2.925, 5.243, -12.213], [-5.977, 5.065, -12.093], [1.264, 5.706, -12.033], [-2.808, 10.079, -11.844], [-4.435, 4.224, -11.75], [1.237, 3.852, -11.689], [-1.668, 4.025, -11.632], [2.904, 6.2, -11.076], [-6.09, 6.199, -10.724], [0.14, 6.236, -10.708], [-2.977, 6.216, -10.704], [-3.037, 9.409, -10.212], [-0.105, 2.269, -10.188], [-0.011, 9.465, -10.11], [-4.505, 8.449, -10.031], [-1.545, 8.477, -9.993], [1.514, 3.218, -9.943], [-1.611, 3.355, -9.892], [1.478, 8.443, -9.872], [-0.037, 0.328, -9.623], [-1.48, 6.575, -9.579], [-4.521, 6.539, -9.574], [1.48, 6.593, -9.396], [-3.118, 10.729, -8.988], [-4.556, 4.68, -8.825], [1.526, 4.655, -8.814], [-1.477, 4.738, -8.758], [3.054, 6.736, -8.24], [-6.121, 6.741, -8.203], [-3.039, 6.754, -8.151], [-0.006, 6.763, -8.108], [-1.509, 10.984, -7.439], [3.044, 4.789, -7.433], [-3.042, 4.899, -7.378], [-0.002, 4.862, -7.355], [-0.001, 2.902, -7.271], [-4.58, 9.013, -7.209], [-3.014, 2.947, -7.176], [-1.525, 9.074, -7.192], [-6.092, 8.023, -6.815], [-3.036, 8.072, -6.816], [-1.513, 1.928, -6.815], [0.001, 8.12, -6.791], [-3.045, 11.31, -6.319], [-4.571, 5.226, -6.274], [1.539, 5.203, -6.283], [-1.516, 5.226, -6.253], [0.003, 7.618, -5.054], [-1.513, 1.47, -5.068], [-3.039, 7.619, -5.059], [-6.088, 7.604, -5.058], [-3.038, 10.878, -4.484], [-4.557, 4.751, -4.484], [1.519, 4.751, -4.484], [-1.519, 4.751, -4.484], [0.0, 3.757, -4.196], [-4.557, 9.885, -4.196], [-3.038, 3.757, -4.196], [-1.519, 9.885, -4.196], [0.0, 1.848, -3.866], [-4.557, 7.976, -3.866], [1.519, 7.976, -3.866], [-1.519, 7.976, -3.866], [-3.038, 12.213, -3.178], [-4.557, 6.085, -3.178], [1.519, 6.085, -3.178], [-1.519, 6.085, -3.178], [0.0, 8.141, -2.462], [-1.519, 2.013, -2.462], [-3.038, 8.141, -2.462], [-6.076, 8.141, -2.462], [0.0, 6.251, -1.775], [3.038, 6.251, -1.775], [-3.038, 6.251, -1.775], [-6.076, 6.251, -1.775], [0.0, 4.341, -1.445], [3.038, 4.341, -1.445], [-3.038, 4.341, -1.445], [-1.519, 10.469, -1.445], [0.0, 9.476, -1.156], [-1.519, 3.348, -1.156], [-3.038, 9.476, -1.156], [1.519, 3.348, -1.156], [0.0, 0.476, -0.616], [-4.557, 6.604, -0.616], [1.519, 6.604, -0.616], [-1.519, 6.604, -0.616], [0.0, 9.008, 0.616], [-1.519, 2.88, 0.616], [-3.038, 9.008, 0.616], [1.519, 2.88, 0.616], [0.0, 0.008, 1.156], [-4.557, 6.136, 1.156], [1.519, 6.136, 1.156], [-1.519, 6.136, 1.156], [0.0, 5.143, 1.445], [3.038, 5.143, 1.445], [-3.038, 5.143, 1.445], [-6.076, 5.143, 1.445], [0.0, 3.233, 1.775], [-4.557, 9.361, 1.775], [-3.038, 3.233, 1.775], [-1.519, 9.361, 1.775], [0.0, 1.343, 2.462], [-4.557, 7.471, 2.462], [1.519, 7.471, 2.462], [-1.519, 7.471, 2.462], [0.0, 9.527, 3.178], [-1.519, 3.399, 3.178], [-3.038, 9.527, 3.178], [1.519, 3.399, 3.178], [0.0, 7.636, 3.866], [-1.519, 1.509, 3.866], [-3.038, 7.636, 3.866], [-6.076, 7.636, 3.866], [0.0, 5.727, 4.196], [3.038, 5.727, 4.196], [-3.038, 5.727, 4.196], [-6.076, 5.727, 4.196], [-4.557, 4.734, 4.484], [-1.519, 4.734, 4.484], [-3.038, 10.861, 4.484], [1.519, 4.734, 4.484], [0.005, 1.865, 5.049], [-4.558, 7.986, 5.07], [1.518, 8.013, 5.049], [-1.52, 8.004, 5.063], [-4.564, 4.301, 6.294], [-1.528, 4.27, 6.271], [-3.033, 10.393, 6.279], [1.524, 4.237, 6.253], [1.522, 7.534, 6.795], [0.006, 1.412, 6.801], [-1.517, 7.554, 6.824], [-4.556, 7.561, 6.837], [3.043, 6.539, 7.143], [-0.0, 6.545, 7.164], [-3.037, 6.577, 7.225], [-6.07, 6.57, 7.264], [0.004, 4.609, 7.373], [3.033, 4.614, 7.382], [-3.035, 4.645, 7.402], [-1.524, 10.758, 7.414], [0.004, 2.736, 8.128], [-3.06, 2.736, 8.147], [-1.519, 8.878, 8.191], [-4.55, 8.875, 8.206], [1.519, 4.814, 8.757], [-1.578, 4.806, 8.826], [-2.981, 10.947, 8.842], [-4.522, 4.804, 8.898], [-1.532, 2.937, 9.499], [0.006, 9.034, 9.532], [1.557, 2.997, 9.573], [-3.004, 9.125, 9.653], [3.02, 7.172, 9.841], [-0.06, 7.147, 9.914], [1.489, 6.199, 9.956], [-0.007, 0.098, 10.0], [-3.072, 7.22, 10.08], [-1.582, 6.176, 10.055], [-4.561, 6.176, 10.092], [-6.06, 7.225, 10.184], [-0.028, 3.301, 10.631], [-4.508, 9.571, 10.771], [-3.04, 3.033, 10.824], [-1.431, 9.409, 10.822], [1.429, 5.413, 11.629], [-1.587, 5.352, 11.73], [-3.12, 11.818, 11.794], [-4.67, 5.542, 11.927], [-0.064, 4.395, 12.006], [3.005, 4.546, 12.196], [-0.799, 9.847, 12.424], [1.607, 8.529, 12.524], [-6.246, 6.458, 12.748], [-3.015, 5.282, 12.854], [3.343, 6.864, 13.736], [1.348, 3.202, 13.74], [-2.833, 6.817, 13.718], [-1.241, 3.358, 14.403], [-4.042, 7.93, 14.481], [0.854, 6.344, 14.485], [-1.863, 10.776, 14.63], [0.488, 9.218, 14.981], [3.114, 4.513, 15.274], [0.915, 1.28, 15.306], [-1.783, 6.064, 15.305], [-2.266, 8.837, 16.261], [0.46, 4.274, 16.191], [-4.541, 5.793, 16.184], [2.697, 7.395, 16.208], [-4.961, 8.596, 17.072], [-2.352, 4.004, 16.977], [-2.722, 11.638, 17.082], [-0.033, 7.186, 16.996], [-2.772, 6.796, 17.91], [-0.077, 2.206, 17.909], [-0.489, 9.912, 17.884], [2.182, 5.316, 17.883], [-0.554, 5.067, 18.702], [-5.478, 6.554, 18.788], [1.744, 8.126, 18.75], [-3.189, 9.632, 18.817], [-0.981, 7.913, 19.62], [1.703, 3.328, 19.639], [-3.276, 4.764, 19.642], [3.959, 6.296, 19.686], [-3.684, 7.594, 20.528], [-1.019, 2.998, 20.455], [-1.436, 10.672, 20.555], [1.234, 6.093, 20.47], [-1.503, 5.851, 21.239], [-6.369, 7.401, 21.288], [0.735, 8.88, 21.393], [-4.2, 10.37, 21.504]]}, "structure_relaxed_in_r2scan": {"lattice_angstrom": [[4.557, 6.128, 0.0], [-7.596, 6.128, 0.0], [-1.377, -1.32, 37.111]], "species": ["Ti", "Ti", "Ti", "Ti", "Al", "Al", "Al", "Al", "Al", "Al", "Al", "Al", "Al", "Al", "Al", "O", "O", "O", "O", "O", "O", "O", "O", "Al", "O", "Ga", "O", "O", "Ga", "Ga", "O", "Ga", "Ga", "Ga", "Ga", "O", "O", "O", "O", "O", "O", "O", "O", "Ga", "Ga", "Ga", "Ga", "O", "O", "O", "O", "Ga", "Ga", "Ga", "Ga", "O", "O", "O", "O", "O", "O", "O", "O", "Ga", "Ga", "Ga", "Ga", "O", "O", "O", "O", "Ga", "Ga", "Ga", "Ga", "O", "O", "O", "O", "O", "O", "O", "O", "Ga", "Ga", "Ga", "Ga", "O", "O", "O", "O", "Ga", "Ga", "Ga", "Ga", "O", "O", "O", "O", "O", "O", "O", "O", "Ga", "Ga", "Ga", "Ga", "O", "O", "O", "O", "Ga", "Ga", "Ga", "Ga", "O", "O", "O", "O", "O", "O", "O", "O", "Ga", "Ga", "Ga", "Ga", "O", "O", "O", "O", "Ga", "Ga", "Ga", "Ga", "O", "O", "O", "O", "O", "O", "O", "O", "Ga", "Ga", "Ga", "Ga", "O", "O", "O", "O", "Ga", "Ga", "Ga", "Ga", "O", "O", "O", "O", "O", "O", "O", "O", "Ga", "Ga", "Ga", "Ga", "O", "O", "Ga", "Ga", "O", "Ga", "Ga", "O", "O", "O", "O", "O", "O", "O", "O", "O", "Al", "Al", "Al", "Al", "Al", "Al", "Al", "Ga", "O", "Al", "Al", "Al", "Al", "Ti", "Ti", "Ti", "Ti", "Al", "Al", "Al", "Al", "Al", "Al", "Al", "Al", "Al", "Al", "Al", "Al", "Ti", "Ti", "Ti", "Ti", "Al", "Al", "Al", "Al", "Al", "Al", "Al", "Al", "Al", "Al", "Al", "Al"], "cartesian_positions_angstrom": [[2.062, 5.429, -14.864], [-0.186, 2.275, -14.838], [-2.848, 6.85, -14.767], [-0.544, 10.001, -14.794], [-0.593, 5.172, -14.319], [-5.579, 6.694, -14.118], [1.666, 8.133, -14.092], [-3.062, 9.585, -13.678], [1.939, 3.203, -13.377], [-0.781, 7.658, -13.333], [3.6, 6.528, -12.921], [-0.519, 3.173, -12.557], [-2.95, 5.277, -12.224], [-5.96, 5.109, -12.112], [1.243, 5.72, -12.105], [-2.78, 10.108, -11.807], [-4.433, 4.27, -11.695], [1.18, 3.846, -11.719], [-1.696, 4.047, -11.592], [2.909, 6.243, -11.052], [-6.066, 6.193, -10.684], [0.164, 6.212, -10.712], [-2.964, 6.239, -10.689], [-3.016, 9.411, -10.202], [-0.065, 2.253, -9.959], [0.008, 9.46, -10.112], [-4.493, 8.466, -9.996], [-1.529, 8.476, -9.942], [1.514, 3.223, -9.994], [-1.568, 3.321, -9.906], [1.491, 8.449, -9.8], [-0.022, 0.335, -9.622], [-1.443, 6.561, -9.614], [-4.504, 6.544, -9.572], [1.526, 6.577, -9.445], [-3.092, 10.731, -8.956], [-4.539, 4.67, -8.795], [1.539, 4.641, -8.809], [-1.474, 4.72, -8.75], [3.052, 6.709, -8.192], [-6.097, 6.723, -8.152], [-3.036, 6.748, -8.129], [0.015, 6.749, -8.11], [-1.499, 10.985, -7.44], [3.05, 4.794, -7.442], [-3.034, 4.895, -7.393], [0.003, 4.865, -7.372], [0.002, 2.916, -7.154], [-4.569, 9.024, -7.144], [-3.01, 2.948, -7.105], [-1.516, 9.074, -7.138], [-6.084, 8.026, -6.81], [-3.029, 8.065, -6.815], [-1.511, 1.916, -6.813], [0.009, 8.101, -6.805], [-3.04, 11.302, -6.298], [-4.56, 5.223, -6.254], [1.541, 5.203, -6.268], [-1.512, 5.236, -6.241], [0.003, 7.629, -5.035], [-1.514, 1.477, -5.038], [-3.037, 7.632, -5.034], [-6.081, 7.614, -5.03], [-3.038, 10.878, -4.484], [-4.557, 4.751, -4.484], [1.519, 4.751, -4.484], [-1.519, 4.751, -4.484], [0.0, 3.757, -4.196], [-4.557, 9.885, -4.196], [-3.038, 3.757, -4.196], [-1.519, 9.885, -4.196], [0.0, 1.848, -3.866], [-4.557, 7.976, -3.866], [1.519, 7.976, -3.866], [-1.519, 7.976, -3.866], [-3.038, 12.213, -3.178], [-4.557, 6.085, -3.178], [1.519, 6.085, -3.178], [-1.519, 6.085, -3.178], [0.0, 8.141, -2.462], [-1.519, 2.013, -2.462], [-3.038, 8.141, -2.462], [-6.076, 8.141, -2.462], [0.0, 6.251, -1.775], [3.038, 6.251, -1.775], [-3.038, 6.251, -1.775], [-6.076, 6.251, -1.775], [0.0, 4.341, -1.445], [3.038, 4.341, -1.445], [-3.038, 4.341, -1.445], [-1.519, 10.469, -1.445], [0.0, 9.476, -1.156], [-1.519, 3.348, -1.156], [-3.038, 9.476, -1.156], [1.519, 3.348, -1.156], [0.0, 0.476, -0.616], [-4.557, 6.604, -0.616], [1.519, 6.604, -0.616], [-1.519, 6.604, -0.616], [0.0, 9.008, 0.616], [-1.519, 2.88, 0.616], [-3.038, 9.008, 0.616], [1.519, 2.88, 0.616], [0.0, 0.008, 1.156], [-4.557, 6.136, 1.156], [1.519, 6.136, 1.156], [-1.519, 6.136, 1.156], [0.0, 5.143, 1.445], [3.038, 5.143, 1.445], [-3.038, 5.143, 1.445], [-6.076, 5.143, 1.445], [0.0, 3.233, 1.775], [-4.557, 9.361, 1.775], [-3.038, 3.233, 1.775], [-1.519, 9.361, 1.775], [0.0, 1.343, 2.462], [-4.557, 7.471, 2.462], [1.519, 7.471, 2.462], [-1.519, 7.471, 2.462], [0.0, 9.527, 3.178], [-1.519, 3.399, 3.178], [-3.038, 9.527, 3.178], [1.519, 3.399, 3.178], [0.0, 7.636, 3.866], [-1.519, 1.509, 3.866], [-3.038, 7.636, 3.866], [-6.076, 7.636, 3.866], [0.0, 5.727, 4.196], [3.038, 5.727, 4.196], [-3.038, 5.727, 4.196], [-6.076, 5.727, 4.196], [-4.557, 4.734, 4.484], [-1.519, 4.734, 4.484], [-3.038, 10.861, 4.484], [1.519, 4.734, 4.484], [0.003, 1.856, 5.025], [-4.557, 7.975, 5.048], [1.518, 8.0, 5.026], [-1.518, 7.991, 5.042], [-4.56, 4.301, 6.278], [-1.527, 4.273, 6.254], [-3.027, 10.385, 6.259], [1.527, 4.232, 6.235], [1.524, 7.534, 6.796], [0.002, 1.415, 6.8], [-1.514, 7.556, 6.828], [-4.558, 7.565, 6.842], [3.044, 6.525, 7.072], [0.002, 6.535, 7.099], [-3.036, 6.572, 7.163], [-6.073, 6.558, 7.178], [0.007, 4.602, 7.383], [3.042, 4.602, 7.391], [-3.034, 4.642, 7.414], [-1.52, 10.752, 7.425], [-0.008, 2.747, 8.096], [-3.056, 2.744, 8.114], [-1.504, 8.881, 8.169], [-4.545, 8.886, 8.18], [1.529, 4.818, 8.732], [-1.568, 4.811, 8.8], [-2.981, 10.944, 8.814], [-4.52, 4.815, 8.884], [-1.516, 2.937, 9.514], [0.02, 9.034, 9.537], [1.58, 3.011, 9.604], [-2.992, 9.132, 9.691], [3.048, 7.161, 9.764], [-0.049, 7.133, 9.846], [1.513, 6.208, 9.954], [0.022, 0.103, 9.996], [-3.063, 7.218, 10.02], [-1.572, 6.174, 10.065], [-4.554, 6.174, 10.133], [-6.038, 7.234, 10.038], [-0.017, 3.322, 10.62], [-4.5, 9.566, 10.778], [-3.021, 2.997, 10.78], [-1.407, 9.388, 10.812], [1.452, 5.381, 11.572], [-1.598, 5.337, 11.708], [-3.052, 11.736, 11.72], [-4.659, 5.52, 11.919], [-0.048, 4.416, 12.026], [3.034, 4.563, 12.238], [-0.807, 9.836, 12.44], [1.582, 8.522, 12.518], [-6.31, 6.338, 12.873], [-3.009, 5.273, 12.894], [3.302, 6.968, 13.761], [1.263, 3.277, 13.786], [-2.842, 6.84, 13.7], [-1.322, 3.423, 14.461], [-4.068, 7.924, 14.479], [0.849, 6.287, 14.533], [-1.86, 10.67, 14.656], [0.496, 9.176, 14.979], [3.087, 4.509, 15.265], [0.905, 1.296, 15.319], [-1.829, 6.094, 15.311], [-2.296, 8.81, 16.32], [0.445, 4.243, 16.221], [-4.563, 5.784, 16.169], [2.678, 7.381, 16.243], [-4.989, 8.598, 17.085], [-2.407, 4.032, 17.003], [-2.743, 11.638, 17.091], [-0.071, 7.207, 17.007], [-2.81, 6.78, 17.94], [-0.091, 2.177, 17.929], [-0.507, 9.933, 17.907], [2.18, 5.305, 17.888], [-0.574, 5.07, 18.7], [-5.484, 6.54, 18.796], [1.729, 8.12, 18.765], [-3.203, 9.616, 18.831], [-0.994, 7.918, 19.606], [1.698, 3.299, 19.638], [-3.288, 4.754, 19.669], [3.968, 6.261, 19.699], [-3.691, 7.579, 20.577], [-0.995, 2.976, 20.435], [-1.423, 10.651, 20.557], [1.248, 6.057, 20.468], [-1.48, 5.867, 21.23], [-6.349, 7.385, 21.31], [0.729, 8.86, 21.404], [-4.217, 10.308, 21.508]]}}, {"contact_face": "(103)", "contact_strains_percent": [3.4, -1.3], "area_angstrom2": 55.9, "formula": "Al33Ga48O81Ti10", "electron_barrier_eV": 0.21, "hole_barrier_eV": 3.98, "interface_energy_J_per_m2": -2.08, "rough_electron_barriers_at_the_semiconductors_upper_and_lower_faces_from_the_field_in_its_middle_eV": [-0.31, 0.73], "k_mesh": [4, 4, 1], "largest_force_eV_per_angstrom": 0.088, "relaxation_settled": true, "thickest_mixed_layer_angstrom": 1.8, "contact_atoms": 43, "contact_atoms_over_3.6_angstrom_from_the_semiconductors": 17, "structure_from_the_learned_potential": {"lattice_angstrom": [[4.557, 6.128, 0.0], [-4.557, 6.128, 0.0], [0.907, 2.379, 37.009]], "species": ["Al", "Al", "Al", "Al", "Ti", "Ti", "Al", "Al", "O", "Al", "O", "Al", "Al", "Al", "Al", "O", "O", "O", "O", "O", "Ga", "Ga", "O", "Ga", "O", "O", "Ga", "Ga", "Ga", "O", "O", "O", "O", "O", "O", "Ga", "Ga", "Ga", "O", "O", "O", "Ga", "Ga", "Ga", "O", "O", "O", "O", "O", "O", "Ga", "Ga", "Ga", "O", "O", "O", "Ga", "Ga", "Ga", "O", "O", "O", "O", "O", "O", "Ga", "Ga", "Ga", "O", "O", "O", "Ga", "Ga", "Ga", "O", "O", "O", "O", "O", "O", "Ga", "Ga", "Ga", "O", "O", "O", "Ga", "Ga", "Ga", "O", "O", "O", "O", "O", "O", "Ga", "Ga", "Ga", "O", "O", "O", "Ga", "Ga", "Ga", "O", "O", "O", "O", "O", "O", "Ga", "Ga", "Ga", "O", "O", "O", "Ga", "Ga", "Ga", "O", "O", "O", "O", "O", "O", "Ga", "Ga", "Ga", "O", "O", "Ga", "Ga", "O", "Ga", "O", "O", "O", "O", "O", "O", "Al", "Ti", "O", "Al", "Ti", "O", "Al", "Al", "Al", "Al", "Al", "Al", "Ti", "Ti", "Al", "Al", "Al", "Al", "Al", "Al", "Ti", "Ti", "Al", "Al", "Al", "Al", "Al", "Al", "Ti", "Ti", "Al", "Al"], "cartesian_positions_angstrom": [[3.648, 7.272, -15.83], [1.324, 10.198, -15.808], [-0.894, 8.44, -15.228], [1.328, 5.345, -15.134], [-2.97, 6.535, -14.586], [-0.958, 3.71, -14.502], [-0.654, 11.221, -14.347], [1.562, 7.906, -14.056], [-1.659, 8.05, -13.511], [1.473, 3.105, -13.298], [-1.748, 5.483, -13.176], [-0.573, 1.341, -13.094], [-0.48, 6.739, -12.625], [3.143, 5.01, -11.926], [-2.827, 4.896, -11.82], [1.767, 3.922, -11.74], [0.102, 10.215, -11.639], [-0.11, 6.395, -10.912], [3.045, 6.276, -10.74], [-3.044, 6.264, -10.713], [-1.556, 3.406, -10.337], [1.484, 3.266, -10.009], [-0.056, 2.328, -10.015], [0.035, 9.368, -9.937], [-1.527, 8.439, -9.868], [1.555, 8.408, -9.825], [1.473, 6.557, -9.584], [-1.531, 6.532, -9.51], [-0.007, 0.458, -9.484], [1.483, 4.716, -8.887], [-1.496, 4.678, -8.818], [-0.004, 10.812, -8.788], [-0.007, 6.751, -8.166], [-3.055, 6.761, -8.128], [3.046, 6.725, -8.131], [-0.022, 4.846, -7.429], [-3.026, 4.848, -7.402], [3.049, 4.876, -7.376], [0.007, 2.925, -7.177], [-1.52, 9.07, -7.143], [1.508, 9.064, -7.114], [3.036, 8.075, -6.823], [-0.004, 8.061, -6.8], [-3.038, 8.077, -6.786], [-1.517, 5.227, -6.263], [0.013, 11.359, -6.255], [1.504, 5.203, -6.281], [3.04, 7.616, -5.05], [-0.004, 7.6, -5.04], [-3.037, 7.611, -5.033], [-1.519, 4.751, -4.484], [0.0, 10.878, -4.484], [1.519, 4.751, -4.484], [-1.519, 9.885, -4.196], [0.0, 3.757, -4.196], [1.519, 9.885, -4.196], [-1.519, 7.976, -3.866], [0.0, 1.848, -3.866], [1.519, 7.976, -3.866], [-1.519, 6.085, -3.178], [0.0, 12.213, -3.178], [1.519, 6.085, -3.178], [3.038, 8.141, -2.462], [0.0, 8.141, -2.462], [-3.038, 8.141, -2.462], [3.038, 6.251, -1.775], [0.0, 6.251, -1.775], [-3.038, 6.251, -1.775], [3.038, 4.341, -1.445], [0.0, 4.341, -1.445], [-3.038, 4.341, -1.445], [-1.519, 3.348, -1.156], [0.0, 9.476, -1.156], [1.519, 3.348, -1.156], [-1.519, 6.604, -0.616], [0.0, 0.476, -0.616], [1.519, 6.604, -0.616], [-1.519, 2.88, 0.616], [0.0, 9.008, 0.616], [1.519, 2.88, 0.616], [-1.519, 6.136, 1.156], [0.0, 0.008, 1.156], [1.519, 6.136, 1.156], [3.038, 5.143, 1.445], [0.0, 5.143, 1.445], [-3.038, 5.143, 1.445], [-1.519, 9.361, 1.775], [0.0, 3.233, 1.775], [1.519, 9.361, 1.775], [-1.519, 7.471, 2.462], [0.0, 1.343, 2.462], [1.519, 7.471, 2.462], [-1.519, 3.399, 3.178], [0.0, 9.527, 3.178], [1.519, 3.399, 3.178], [3.038, 7.636, 3.866], [0.0, 7.636, 3.866], [-3.038, 7.636, 3.866], [3.038, 5.727, 4.196], [0.0, 5.727, 4.196], [-3.038, 5.727, 4.196], [-1.519, 4.734, 4.484], [0.0, 10.861, 4.484], [1.519, 4.734, 4.484], [-1.518, 7.999, 5.062], [-0.001, 1.898, 5.039], [1.516, 8.009, 5.08], [-1.522, 4.292, 6.31], [0.012, 10.383, 6.292], [1.518, 4.295, 6.275], [0.007, 1.408, 6.769], [-1.536, 7.513, 6.8], [1.52, 7.535, 6.825], [3.048, 6.552, 7.148], [-3.055, 6.542, 7.158], [-0.004, 6.578, 7.252], [3.031, 4.632, 7.382], [0.02, 4.652, 7.407], [-3.037, 4.649, 7.437], [0.048, 2.761, 8.082], [-1.558, 8.865, 8.125], [1.517, 8.819, 8.302], [1.533, 4.81, 8.846], [0.041, 10.86, 8.853], [-1.569, 4.794, 8.916], [-1.374, 2.885, 9.37], [-0.163, 8.981, 9.424], [1.515, 2.954, 9.644], [3.132, 7.146, 9.787], [-2.969, 7.152, 9.858], [-4.48, 6.143, 10.046], [1.583, 6.197, 10.068], [0.033, 7.187, 10.086], [-1.478, 6.112, 10.257], [-0.066, 3.359, 10.67], [-1.493, 9.442, 10.783], [0.1, 11.43, 11.712], [1.802, 5.616, 11.815], [-1.774, 5.502, 11.962], [2.401, 8.421, 12.002], [-0.487, 2.812, 12.35], [3.097, 4.433, 12.399], [0.939, 1.693, 12.445], [-3.269, 6.08, 12.831], [1.794, 7.201, 13.208], [-0.027, 6.858, 13.395], [-0.863, 5.267, 13.612], [1.591, 2.333, 14.032], [1.462, 9.759, 14.59], [3.872, 6.494, 14.695], [-0.567, 7.956, 14.8], [1.762, 4.81, 15.001], [-0.536, 3.186, 15.442], [-2.768, 6.155, 15.582], [-0.46, 10.466, 16.25], [1.838, 7.485, 16.131], [1.805, 2.536, 16.74], [-0.379, 5.624, 16.613], [-0.339, 0.781, 17.309], [-2.593, 3.832, 17.274], [-0.315, 8.105, 17.75], [1.978, 5.088, 17.799], [-2.544, 6.322, 18.395], [-0.272, 3.296, 18.389], [-0.227, 10.634, 18.963], [2.038, 7.591, 18.983], [-2.442, 8.848, 19.515], [-0.164, 5.794, 19.516], [-2.428, 3.964, 20.124], [-0.154, 0.904, 20.094], [-0.089, 8.299, 20.599], [2.181, 5.242, 20.67]]}, "structure_relaxed_in_r2scan": {"lattice_angstrom": [[4.557, 6.128, 0.0], [-4.557, 6.128, 0.0], [0.932, 2.404, 37.006]], "species": ["Al", "Al", "Al", "Al", "Ti", "Ti", "Al", "Al", "O", "Al", "O", "Al", "Al", "Al", "Al", "O", "O", "O", "O", "O", "Ga", "Ga", "O", "Ga", "O", "O", "Ga", "Ga", "Ga", "O", "O", "O", "O", "O", "O", "Ga", "Ga", "Ga", "O", "O", "O", "Ga", "Ga", "Ga", "O", "O", "O", "O", "O", "O", "Ga", "Ga", "Ga", "O", "O", "O", "Ga", "Ga", "Ga", "O", "O", "O", "O", "O", "O", "Ga", "Ga", "Ga", "O", "O", "O", "Ga", "Ga", "Ga", "O", "O", "O", "O", "O", "O", "Ga", "Ga", "Ga", "O", "O", "O", "Ga", "Ga", "Ga", "O", "O", "O", "O", "O", "O", "Ga", "Ga", "Ga", "O", "O", "O", "Ga", "Ga", "Ga", "O", "O", "O", "O", "O", "O", "Ga", "Ga", "Ga", "O", "O", "O", "Ga", "Ga", "Ga", "O", "O", "O", "O", "O", "O", "Ga", "Ga", "Ga", "O", "O", "Ga", "Ga", "O", "Ga", "O", "O", "O", "O", "O", "O", "Al", "Ti", "O", "Al", "Ti", "O", "Al", "Al", "Al", "Al", "Al", "Al", "Ti", "Ti", "Al", "Al", "Al", "Al", "Al", "Al", "Ti", "Ti", "Al", "Al", "Al", "Al", "Al", "Al", "Ti", "Ti", "Al", "Al"], "cartesian_positions_angstrom": [[3.627, 7.256, -15.881], [1.282, 10.199, -15.823], [-0.879, 8.473, -15.28], [1.305, 5.376, -15.184], [-2.882, 6.52, -14.586], [-0.981, 3.809, -14.54], [-0.674, 11.249, -14.366], [1.564, 7.892, -14.091], [-1.677, 8.002, -13.594], [1.529, 3.182, -13.39], [-1.693, 5.474, -13.142], [-0.534, 1.411, -13.252], [-0.4, 6.727, -12.638], [3.17, 5.07, -11.966], [-2.808, 4.917, -11.817], [1.819, 3.92, -11.777], [0.116, 10.265, -11.608], [-0.107, 6.406, -10.884], [3.031, 6.208, -10.66], [-3.042, 6.272, -10.687], [-1.563, 3.409, -10.344], [1.481, 3.282, -10.06], [-0.062, 2.344, -9.967], [0.038, 9.379, -9.954], [-1.531, 8.464, -9.821], [1.552, 8.412, -9.781], [1.462, 6.554, -9.597], [-1.534, 6.549, -9.511], [-0.013, 0.464, -9.49], [1.467, 4.705, -8.866], [-1.51, 4.691, -8.778], [0.002, 10.806, -8.759], [-0.009, 6.754, -8.142], [-3.06, 6.77, -8.107], [3.05, 6.729, -8.099], [-0.026, 4.854, -7.437], [-3.023, 4.862, -7.411], [3.048, 4.884, -7.391], [0.0, 2.942, -7.111], [-1.52, 9.085, -7.088], [1.511, 9.077, -7.06], [3.034, 8.079, -6.82], [-0.003, 8.071, -6.804], [-3.04, 8.088, -6.789], [-1.518, 5.243, -6.24], [0.012, 11.361, -6.238], [1.505, 5.205, -6.267], [3.039, 7.628, -5.027], [-0.003, 7.617, -5.023], [-3.037, 7.629, -5.016], [-1.519, 4.751, -4.484], [0.0, 10.878, -4.484], [1.519, 4.751, -4.484], [-1.519, 9.885, -4.196], [0.0, 3.757, -4.196], [1.519, 9.885, -4.196], [-1.519, 7.976, -3.866], [0.0, 1.848, -3.866], [1.519, 7.976, -3.866], [-1.519, 6.085, -3.178], [0.0, 12.213, -3.178], [1.519, 6.085, -3.178], [3.038, 8.141, -2.462], [0.0, 8.141, -2.462], [-3.038, 8.141, -2.462], [3.038, 6.251, -1.775], [0.0, 6.251, -1.775], [-3.038, 6.251, -1.775], [3.038, 4.341, -1.445], [0.0, 4.341, -1.445], [-3.038, 4.341, -1.445], [-1.519, 3.348, -1.156], [0.0, 9.476, -1.156], [1.519, 3.348, -1.156], [-1.519, 6.604, -0.616], [0.0, 0.476, -0.616], [1.519, 6.604, -0.616], [-1.519, 2.88, 0.616], [0.0, 9.008, 0.616], [1.519, 2.88, 0.616], [-1.519, 6.136, 1.156], [0.0, 0.008, 1.156], [1.519, 6.136, 1.156], [3.038, 5.143, 1.445], [0.0, 5.143, 1.445], [-3.038, 5.143, 1.445], [-1.519, 9.361, 1.775], [0.0, 3.233, 1.775], [1.519, 9.361, 1.775], [-1.519, 7.471, 2.462], [0.0, 1.343, 2.462], [1.519, 7.471, 2.462], [-1.519, 3.399, 3.178], [0.0, 9.527, 3.178], [1.519, 3.399, 3.178], [3.038, 7.636, 3.866], [0.0, 7.636, 3.866], [-3.038, 7.636, 3.866], [3.038, 5.727, 4.196], [0.0, 5.727, 4.196], [-3.038, 5.727, 4.196], [-1.519, 4.734, 4.484], [0.0, 10.861, 4.484], [1.519, 4.734, 4.484], [-1.518, 7.977, 5.038], [0.0, 1.879, 5.014], [1.516, 7.988, 5.051], [-1.519, 4.287, 6.283], [0.017, 10.364, 6.254], [1.522, 4.275, 6.256], [-0.0, 1.408, 6.776], [-1.532, 7.518, 6.812], [1.519, 7.534, 6.831], [3.042, 6.527, 7.059], [-3.054, 6.531, 7.086], [-0.001, 6.55, 7.178], [3.039, 4.61, 7.39], [0.026, 4.626, 7.425], [-3.033, 4.632, 7.429], [0.015, 2.755, 8.06], [-1.52, 8.864, 8.11], [1.526, 8.829, 8.264], [1.538, 4.799, 8.835], [0.041, 10.88, 8.773], [-1.558, 4.793, 8.89], [-1.379, 2.871, 9.396], [-0.16, 9.008, 9.478], [1.563, 2.972, 9.758], [3.152, 7.112, 9.699], [-2.935, 7.16, 9.805], [-4.448, 6.143, 9.988], [1.614, 6.183, 10.084], [0.059, 7.168, 10.033], [-1.453, 6.115, 10.244], [-0.059, 3.354, 10.666], [-1.457, 9.472, 10.794], [0.193, 11.401, 11.596], [1.83, 5.636, 11.824], [-1.746, 5.521, 11.952], [2.377, 8.426, 11.835], [-0.524, 2.748, 12.326], [3.187, 4.576, 12.576], [0.976, 1.708, 12.365], [-3.284, 6.089, 12.757], [1.791, 7.235, 13.11], [-0.016, 6.811, 13.415], [-0.902, 5.266, 13.601], [1.559, 2.312, 13.983], [1.407, 9.768, 14.512], [3.838, 6.549, 14.591], [-0.589, 7.926, 14.757], [1.701, 4.801, 15.007], [-0.579, 3.139, 15.356], [-2.818, 6.16, 15.538], [-0.517, 10.476, 16.201], [1.801, 7.456, 16.12], [1.762, 2.523, 16.712], [-0.441, 5.594, 16.613], [-0.388, 0.752, 17.254], [-2.638, 3.824, 17.214], [-0.344, 8.115, 17.705], [1.942, 5.069, 17.79], [-2.574, 6.33, 18.362], [-0.298, 3.291, 18.381], [-0.256, 10.632, 18.92], [2.02, 7.588, 18.923], [-2.447, 8.845, 19.472], [-0.19, 5.806, 19.469], [-2.443, 3.976, 20.075], [-0.181, 0.899, 20.057], [-0.074, 8.32, 20.546], [2.178, 5.271, 20.601]]}}], "notes_on_the_results": {"notes": ["in cells 1, 2 and 3 one or more of the contact's atoms have at least four O neighbours, as in their oxide, which the mixed layer's thickness can miss; the barrier is that of this reacted interface", "in cells 1, 2, 3 and 4 the two interfaces together hold much more O than the semiconductor's formula gives, as the search could add and remove atoms; a real contact with less O to draw on could have another barrier", "at electron barriers under 0.31 eV the Fermi level is inside r²SCAN's own conduction band, whose electrons may hold the barrier up", "in 3 of its 4 cells the two crystals have mixed, so the interface isn't abrupt: the barrier there is that of the mixed layer found, and not of the contact's own crystal and face, and the interface energy includes the heat of that reaction, as far as this thin cell and short search let it go", "the search could add or remove atoms at the chemical potentials given, as if from a reservoir, and the interface energy includes what that gained; had the two crystals been their only source, with pure elements left over, the same cells would give 0.38 J/m², or less if those elements reacted in turn", "the valence edge is the highest level on the k-mesh, without spin–orbit coupling, so the gap and the hole barrier may be a little over this method's converged values"]}, "run_times": ["structure search with the learned potential PET-MAD, 5 runs (172 to 230 atoms): 594 to 1,415 s each on 16 vCPUs (AMD EPYC, Intel Xeon).", "r²SCAN relaxation, 4 runs (172 to 230 atoms): 207 to 553 s each on 16 vCPUs (AMD EPYC, Intel Xeon).", "r²SCAN single point (175 atoms): 993 s on 16 vCPUs (Intel Xeon).", "r²SCAN single point, 3 runs (172 to 230 atoms): 159 to 651 s each on 16 vCPUs (AMD EPYC, Intel Xeon)."]}